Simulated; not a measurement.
{"formula": "InSeI", "space_group": "P3m1", "property": "refractive index and optical absorption", "method": {"name": "r²SCAN+rVV10 by independent particles, moved to HSE06's gap, without excitons, local fields, phonons or spin–orbit coupling", "program": "dft", "known_error": "In our tests on 54 crystals with direct gaps over 1.2 eV, it missed the refractive index measured below the gap by 3% on average, while Abbe numbers were about a quarter too high, and absorption near the edge was often only half the measured."}, "notes": ["Local fields would lower the index and the absorption most for light polarised perpendicular to its layers. In our tests on four layered semiconductors, that index less the one within the layers was 0.2 to 0.6 too high, so a large birefringence may be half the real one, and a small one many times too small or of the wrong sign. If p, d or f levels of I form a band edge, spin–orbit coupling mixes them, which can shrink the spread between polarisations.", "The onsets share the error of HSE06's gap. In our tests on 150 semiconductors to which it gave 1 to 4 eV, HSE06 missed the measured gap by 0.3 eV on average, and was up to about 1 eV too narrow in ionic ones.", "The remaining notes are on the crystal's structure and ground state.", "The gap in r²SCAN+rVV10 is typically 20 to 30% too narrow, by our tests.", "With spin–orbit coupling a gap in r²SCAN+rVV10 is usually too narrow, so it needn't be nearer the real one than the gap without."], "caution": "Some of these results are doubtful; see the notes after them.", "structure": {"cell": {"a": 4.036, "c": 6.605}, "sites": [["In", "1a", 0, 0, 0], ["Se", "1b", "1/3", "2/3", 0.1966], ["I", "1c", "2/3", "1/3", 0.6937]], "relaxed_in": "r²SCAN+rVV10", "starting_structure": "a calculated one from the Alexandria database"}, "values": {"refractive_index_at_long_wavelengths": 2.6, "electronic_permittivity": 6.74, "refractive_index_at_589_nm": 2.86, "refractive_index_at_589_nm_by_polarisation": {"across c": 2.88, "along c": 2.83}, "birefringence_at_long_wavelengths": 0.071, "birefringence_at_589_nm": 0.047, "abbe_number": null, "onset_of_direct_absorption_at_1_per_μm_eV": 2.55, "onset_above_band_gap_eV": 0.41, "onset_of_direct_absorption_at_10_per_μm_eV": 2.84, "direct_absorption_at_589_nm_per_μm": 0, "efficiency_of_an_ideal_solar_cell_0.5_μm_thick_by_direct_absorption_percent": 9.9}, "ground_state": {"method": "r²SCAN+rVV10", "program": "dft", "energy_above_hull_meV_per_atom": 0, "magnetic_order": "none"}, "notes_on_the_results": {"notes": ["Every transition is moved up by 0.44 eV, which makes the least direct gap 2.42 eV, as in HSE06. The band gap in HSE06 is 2.14 eV, and without phonons nothing is absorbed between the two.", "The transition across r²SCAN+rVV10's least direct gap, at Γ, is allowed: its Kane energy 2|p|²/m is 2.95 eV, as a mean over polarisations (0.00 across c and 8.8 along c).", "Some polarisation reaches 1 per μm at 2.44 eV, and at 2.67 eV all of them do, a spread of 0.23 eV. By axis, it is first reached at 2.67 eV across c and 2.44 eV along c.", "Up to 9 eV, the mean ε₂, smoothed by 0.1 eV, has peaks of 6.9 at 3.5 eV, 9.4 at 4.2 eV, 9.7 at 6.1 eV and 8.7 at 7.1 eV.", "The mean index rises by 0.3209 from 656 to 486 nm, for an Abbe number of 5.8, which doesn't count, since the crystal absorbs at or near those wavelengths.", "Sunlight (AM1.5G) offers 11.7 mA/cm² above the band gap of 2.14 eV, of which a film 500 nm thick on a mirror, with no reflection at its front, absorbs 5.9 by direct transitions. With only the radiative loss of a perfect absorber with that gap, a film's efficiency would be 9.9%.", "Spin–orbit coupling, which is left out, narrows the least direct gap by 0.21 eV, and may move the onsets by as much."]}, "run_times": {"this_property": ["HSE06 single point with band energies (3 atoms, 144 k-points, bands at 5 k-points): 25 s on 16 vCPUs (Intel Xeon).", "r²SCAN+rVV10 single point with independent-particle optics (3 atoms, 240 k-points, 41 bands, k·p interpolation between the k-points): 20 s on 4 vCPUs (Intel Xeon).", "r²SCAN+rVV10 single point with independent-particle optics (3 atoms, 240 k-points, 1 k-point for the optics, 7 empty bands): 11 s on 4 vCPUs (Intel Xeon).", "Together these used 8.7 vCPU-minutes."]}}